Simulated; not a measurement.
{"formula": "Nb2O2(SO4)3", "space_group": "Pna2_1", "property": "point defect", "of": {"defect": "Mo on Nb's site", "site": ["Nb", "4a", 0.0646, 0.1242, 0]}, "method": {"name": "HSE06 supercell at one k-point, with the atoms held where r²SCAN left them after a search in PBEsol, and corrected for its size", "program": "VASP 6.6.1, with our DFT code for the band gap and the permittivities, and pydefect 0.10.1 for the correction"}, "notes": ["Charges from +1 to −1 were calculated, in a supercell of 76 atoms whose images lie 8.7 Å apart. There, at one mean-value k-point, away from Γ, VASP relaxed twelve defect structures with PBEsol, and then, with r²SCAN, the best at each charge that the defect held. A relaxation stops, often at its first step in the second functional, once it is predicted to gain under 4 meV more in the first or 8 meV in the second, and that gain is counted. One that runs out of steps may have up to 50 meV left. The size correction (after Kumagai and Oba) uses a static permittivity of 5.2 to 10.8 by axis. Of two sites it is on the one that is lowest at a charge of +1, by 0.05 eV in PBEsol. Its other charges were started only there, and on another site its levels may differ.", "Where Mo has a partly filled d or f shell, its levels are less sure, since its structures and spins come from semilocal functionals, and a hybrid too can misplace such a shell.", "Each charge's spin was chosen at a k-point that splits degenerate levels, and in PBEsol unless another came close there, so a higher one may be the true one. Only the nearest neighbours are listed, so longer bonds may be left out.", "The remaining notes are on the crystal's structure and ground state.", "In a wide-gap oxide of Ti, V, Nb, Ta, Mo or W, the gap in r²SCAN is typically 0 to 15% below the measured edge of absorption, by our tests."], "caution": "Some of these results are doubtful; see the notes after them.", "structure": {"cell": {"a": 9.964, "b": 11.889, "c": 8.686}, "sites": [["Nb", "4a", 0.0646, 0.1242, 0], ["Nb", "4a", 0.1193, 0.6205, 0.0459], ["S", "4a", 0.0542, 0.1392, 0.4323], ["S", "4a", 0.1675, 0.496, 0.6546], ["S", "4a", 0.2413, 0.3562, 0.1101], ["O", "4a", 0.0074, 0.0389, 0.5185], ["O", "4a", 0.0386, 0.7667, 0.9661], ["O", "4a", 0.0533, 0.4615, 0.5463], ["O", "4a", 0.0581, 0.1161, 0.2694], ["O", "4a", 0.0691, 0.1312, 0.8069], ["O", "4a", 0.1141, 0.5739, 0.7689], ["O", "4a", 0.1234, 0.6497, 0.2348], ["O", "4a", 0.1282, 0.8218, 0.5386], ["O", "4a", 0.137, 0.281, 0.0421], ["O", "4a", 0.1869, 0.1733, 0.4917], ["O", "4a", 0.2121, 0.4693, 0.0445], ["O", "4a", 0.2368, 0.3996, 0.7109], ["O", "4a", 0.2425, 0.3546, 0.2736], ["O", "4a", 0.2459, 0.0627, 0.0427]], "relaxed_in": "r²SCAN", "starting_structure": "a measured one from the Crystallography Open Database"}, "values": {"host_band_gap_eV": 4.75, "stable_charges": [1, 0, -1], "transition_levels": [{"charges": "+1/0", "above_valence_band_eV": 1.88, "below_conduction_band_eV": 2.87}, {"charges": "0/-1", "above_valence_band_eV": 4.42, "below_conduction_band_eV": 0.33}]}, "ground_state": {"method": "r²SCAN", "program": "our DFT code", "energy_above_hull_meV_per_atom": 0, "magnetic_order": "none"}, "notes_on_the_results": {"notes": ["VASP then ran HSE06 on three of the defect's structures and on the perfect cell, with the atoms held. Those are the states that were stable in r²SCAN or might become so, with any other spin that lay lowest in PBEsol but that neither of the two could hold, and the hybrid hasn't tested any other charge. The valence-band top is the perfect cell's highest level, moved by r²SCAN's step from its k-point to the true top, and the gap of 4.7 eV is HSE06's by our DFT code.", "As the Fermi level rises through the gap, the defect's charge goes from +1 to 0, then −1. (+1/0) lies 1.88 eV above the valence-band top and 2.87 eV below the conduction-band bottom. (0/−1) lies 4.42 eV above the valence-band top and 0.33 eV below the conduction-band bottom.", "Counting from the valence-band top, the study from r²SCAN's energies, in the same gap, has (+1/0) at 2.23 eV; (0/−1) at 4.43 eV.", "At a charge of +1, it has 5 O at 1.64 to 1.99 Å, where Nb had 5 O at 1.68 to 2.07 Å. At a charge of 0, with one unpaired electron and 82% of the atoms' spin on one Mo, it has 3 O at 1.63 to 2.03 Å, where Nb had 3 O at 1.68 to 2.03 Å. At a charge of −1, it has 3 O at 1.64 to 2.07 Å, where Nb had 3 O at 1.68 to 2.03 Å.", "At a charge of −1, HSE06 leaves a force of 1.2 eV/Å, net of any in the perfect cell, on an atom, so that state might gain up to some tenths of an eV by relaxing.", "In the study in r²SCAN, the last electron at a charge of −1 is bound hardly more deeply, if at all, than one that traps itself in the perfect crystal, which gains 0.91 eV with its self-interaction avoided. So it may belong or pass to the host, and that charge may not be stable. In such a compound of Nb, HSE06's gap may be too wide as well as too narrow, and the levels' depths err with it."], "on_the_method": {"known_error": "Twenty donors' levels were 0.13 eV from measured ones on average, but the eight deeper than 0.1 eV were 0.3 off and the worst 1.2."}}, "run_times": {"this_property": ["Our DFT code, r²SCAN single point (76 atoms, 12 k-points): 90 s on 4 vCPUs (Intel Xeon Platinum 8124M).", "Our DFT code, HSE06 single point with band energies (76 atoms, 4 k-points, bands at 3 k-points): 6.2 min on 32 vCPUs (Intel Xeon).", "Our DFT code, r²SCAN single point with band energies (76 atoms, 24 k-points, bands at 4 k-points): 94 s on 4 vCPUs (Intel Xeon 6975P-C).", "Our DFT code, r²SCAN DFPT Γ-point phonons, permittivity and Born charges with their ground state (76 atoms, 12 k-points, further k-points of its own for the field's response): 11 min on 16 vCPUs (Intel Xeon 6975P-C).", "pydefect, finite-size charge corrections, 13 runs: 2 to 4 s each on 4 vCPUs, summing to 32 s.", "Its runs, timed or not, include those on the perfect crystal, and the semilocal search for the defect's structures."]}}